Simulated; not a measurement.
{"formula": "Ba2Pd3Au", "space_group": "R-3m", "property": "electric field gradients and quadrupole couplings", "method": {"name": "r²SCAN", "program": "our DFT code", "known_error": "These runs use's own PAW data, which differ from the ground state's."}, "notes": ["The gradients are for atoms at rest. Vzz is the tensor's principal value of largest size. A coupling is the size of eQVzz/h, for the isotope's tabulated quadrupole moment Q (Stone, IAEA, INDC(NDS)-0833, 2021).", "Spin–orbit coupling is left out, which can move the gradients at and beside Au. In our tests it moved some heavy elements' by next to nothing, and Bi's in Bi₂Se₃ by over half."], "caution": "Some of these results are doubtful; see the notes after them.", "structure": {"cell": {"a": 5.794, "c": 13.774}, "sites": [["Ba", "6c", 0, 0, 0.3745], ["Pd", "9d", 0.5, 0, 0.5], ["Au", "3a", 0, 0, 0]], "relaxed_in": "r²SCAN", "starting_structure": "a calculated one from the Alexandria database"}, "values": {"sites": {"Ba": {"Vzz_1e21_V_per_m2": 1.21, "asymmetry": 0.0, "isotope": "137Ba", "quadrupole_coupling_size_MHz": 6.91, "highest_NQR_line_MHz": 3.46}, "Pd": {"Vzz_1e21_V_per_m2": -11.9, "asymmetry": 0.14, "isotope": "105Pd", "quadrupole_coupling_size_MHz": 190, "highest_NQR_line_MHz": 56.8}, "Au": {"Vzz_1e21_V_per_m2": -34.9, "asymmetry": 0.0, "Vzz_axis": "along c", "isotope": "197Au", "quadrupole_coupling_size_MHz": 462, "highest_NQR_line_MHz": 231}}}, "ground_state": {"method": "r²SCAN", "program": "our DFT code", "energy_above_hull_meV_per_atom": 40, "magnetic_order": "none"}, "notes_on_the_results": {"notes": ["By Löwdin's projections in our DFT code, Au's d orbitals hold 9.65 electrons, and dxy + dx²−y² − (dxz + dyz)/2 − dz² is +0.02, with z along the axis of Vzz. These counts move charge from anions to cations, so they compare only between sites with like neighbours, and to about 0.03 electron. A positive imbalance makes Vzz more positive, but uneven p orbitals, which aren't counted, often outweigh it.", "The gradient at Pd is what is left of large parts that cancel. In our repeats of gradients over 0.3 × 10²¹ V/m² that passed our other checks, our DFT code's and VASP's sizes differed by over a quarter at 3 of 36 sites of Pd.", "The gradient at Au is less sure than the known error says. Those of linear gold(I) were 11 to 38% too small, and those of square-planar gold(III) up to 1.9 mm/s off, most of all where the measured one is near zero.", "At Ba and Pd, a coarser mesh of k-points may change the gradient by up to a quarter, or by 0.04 × 10²¹ V/m² where it is small."]}, "run_times": {"this_property": ["Our DFT code, r²SCAN single point with electric field gradients (6 atoms, 15×15×15 k-mesh): 46 s on 4 vCPUs (Intel Xeon).", "Our DFT code, r²SCAN single point with electric field gradients on a coarser k-mesh as a check (6 atoms, 11×11×11 k-mesh): 34 s on 4 vCPUs (Intel Xeon).", "Our DFT code, r²SCAN single point (6 atoms, 9×9×9 k-mesh): 18 s on 4 vCPUs (AMD EPYC).", "Together these used 6.5 vCPU-minutes."]}}